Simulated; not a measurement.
{"formula": "Ba10Cu5O17", "space_group": "P-1", "property": "magnetic ground state among collinear orders", "method": {"name": "r²SCAN", "program": "dft", "known_error": "On oxides and halides that come out as metals without a U in our tests, it told rightly whether a magnet has a net moment or is an antiferromagnet in 25 of 44, and gave moments to 32 of 38 that have no magnetic order. Its competing phases and elements may have used one too. Put on one zero, their energies agreed within 0.13 meV per atom in nine of ten, but about one magnetic run in fifty ended in another state."}, "notes": ["The moments are spins alone, and a site's is that within a sphere whose radius is about 0.4 of its atom's shortest bond.", "A label such as Cu2 counts that element's sites, in the structure's order.", "Without a U, r²SCAN can turn an insulating oxide or halide with moments into a metal.", "r²SCAN can give a metal moments that are too large, or that the real one lacks, and can choose the wrong order."], "caution": "Some of these results are doubtful; see the notes after them.", "values": {"magnetic_order": "antiferromagnetic", "kind_of_order_is_decided_in_this_method": true, "net_moment_μB_per_formula_unit": 0.0, "site_moments_μB": {"Cu2": [0.13, -0.13], "Cu3": [0.35, -0.35], "O2": [0.05, -0.05], "O7": [0.05, -0.05], "O8": [0.14, -0.14], "O9": [0.05, -0.05]}, "list_of_orders": [{"order": "the ground state's order (spins opposed in all of the Cu3–Cu3 pairs at 5.72 Å, all at 5.89 Å, none at 6.95 Å and all at 6.97 Å)", "energy_meV_per_magnetic_atom": -3.8}, {"order": "parallel spins (0.2 μB on Cu)", "energy_meV_per_magnetic_atom": 0}, {"order": "spins opposed in half of the Cu3–Cu3 pairs at 5.72 Å, half at 5.89 Å, all at 6.95 Å and half at 6.97 Å (0.2 μB on Cu)", "energy_meV_per_magnetic_atom": 0.8}, {"order": "spins opposed in all of the Cu3–Cu3 pairs at 5.72 Å, all at 5.89 Å, all at 6.95 Å and all at 6.97 Å (0.2 μB on Cu)", "energy_meV_per_magnetic_atom": 6.4}]}, "structure": {"cell": {"a": 5.707, "b": 8.989, "c": 10.693, "alpha": 93.84, "beta": 91.67, "gamma": 107.13}, "sites": [["Ba", "2i", 0.0351, 0.0304, 0.684], ["Ba", "2i", 0.1995, 0.3733, 0.9109], ["Ba", "2i", 0.2185, 0.4288, 0.283], ["Ba", "2i", 0.3956, 0.7729, 0.5127], ["Ba", "2i", 0.4111, 0.8253, 0.882], ["Cu", "1a", 0, 0, 0], ["Cu", "2i", 0.2074, 0.3988, 0.6008], ["Cu", "2i", 0.3831, 0.7929, 0.206], ["O", "1h", 0.5, 0.5, 0.5], ["O", "2i", 0.0774, 0.6917, 0.3072], ["O", "2i", 0.0884, 0.1759, 0.1161], ["O", "2i", 0.0988, 0.2291, 0.4747], ["O", "2i", 0.2786, 0.0854, 0.914], ["O", "2i", 0.28, 0.5842, 0.711], ["O", "2i", 0.2849, 0.632, 0.0748], ["O", "2i", 0.4107, 0.2968, 0.7036], ["O", "2i", 0.4524, 0.9812, 0.3089]], "relaxed_in": "r²SCAN", "starting_structure": "a calculated one from the Materials Project"}, "ground_state": {"method": "r²SCAN", "program": "dft", "energy_above_hull_meV_per_atom": 40}, "notes_on_the_results": {"notes": ["By their coarse meshes of k-points, the list's energies can be several meV off.", "Spins are opposed in all of the Cu3–Cu3 pairs at 5.71 Å and in all at 5.89 Å. The spins form alternating (1 0 −2) layers, 3.9 Å apart.", "This is the lowest state found from 14 collinear starts. The list's distances and energies, per magnetic atom, are from rougher runs with fewer k-points, on the structure relaxed from parallel spins. With the two compared states relaxed and with the full k-points, this state lies 6.1 meV per magnetic atom below parallel spins. The list leaves out further states, from +6.5 up. The atoms that count as magnetic here are 2/5 of the Cu."]}}